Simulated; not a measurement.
{"formula": "C14H9LaN2O10", "space_group": "P-1", "property": "one free layer's structure and bands, and the energy to peel it off the crystal", "method": {"name": "r²SCAN+rVV10, with HSE06 for the gap that is marked so", "program": "dft", "known_error": "In our tests its exfoliation energies lay within the wide scatter of measurements for three crystals and 35% under the one measurement for a fourth, the gaps of 11 monolayers were on average a fifth narrower than tunnelling spectra give on a substrate (which itself narrows them), and the ionisation energies of three dichalcogenides were within 0.15 eV of the usual values on a substrate, so that with the narrow gaps their affinities came out 0.4 to 0.6 eV too large, while wide-gap BN's ionisation energy was 1.5 eV too small. Those tests were all without HSE06."}, "notes": ["The layers touch through hydrogen atoms and may be held by hydrogen bonds, which hold none of the crystals in our tests.", "Here k is in the reciprocal vectors of the layer's cell.", "The layer's values leave out spin–orbit coupling.", "The shortest contact between the crystal's layers is H–O.", "The layer was relaxed with about 14 Å of vacuum between its images, keeping its symmetry, and wasn't tested for distortions or unstable vibrations. Its cell is converged to about 0.3% by its stress, with any steps made between relaxations in fixed cells.", "The space group and the ground state are the bulk crystal's, as are the sizes of the errors in the later notes, though their warnings about the method hold for the layer too.", "The remaining notes are on the crystal's structure and ground state.", "The gap in r²SCAN+rVV10 is typically 20 to 30% too narrow, by our tests."], "caution": "Some of these results are doubtful; see the notes after them.", "values": {"exfoliation_energy_meV_per_Å2": 23.4, "exfoliation_energy_meV_per_atom": 37, "layer_band_gap_eV": 2.98, "layer_gap_is_direct": null, "layer_least_direct_gap_eV": 3.03, "layer_least_direct_gap_at": "k = (0.5, 0)", "layer_band_gap_hse06_eV": 3.81, "layer_ionisation_energy_eV": 6.82, "layer_electron_affinity_eV": 3.84, "layer_magnetic_order": "none", "layer_thickness_between_outermost_nuclei_Å": 6.93, "layer_strain_when_freed_percent": {"least": -2.8, "greatest": 0.1}, "layer_spacing_in_the_crystal_Å": 6.13, "shortest_contact_between_layers_Å": 1.68}, "structure": {"free_layer": {"layer_group_in_its_standard_setting": "p-1", "cell": {"a": 9.685, "b": 11.615, "gamma": 100.43}, "columns": ["element", "x", "y", "height_Å"], "atoms": [["N", 0.7745, 0.0796, -1.391], ["N", 0.7278, 0.2965, -1.352], ["N", 0.2722, 0.7035, 1.352], ["N", 0.2255, 0.9204, 1.391], ["H", 0.0696, 0.2753, -3.467], ["H", 0.9606, 0.354, -3.315], ["H", 0.4263, 0.0043, -1.939], ["H", 0.4107, 0.6097, -1.905], ["H", 0.2, 0.7051, -1.899], ["H", 0.3864, 0.1745, -1.73], ["H", 0.7396, 0.7877, -1.712], ["H", 0.0965, 0.5859, -1.506], ["H", 0.5801, 0.5351, -1.355], ["H", 0.4199, 0.4649, 1.355], ["H", 0.9035, 0.4141, 1.506], ["H", 0.2604, 0.2123, 1.712], ["H", 0.6136, 0.8255, 1.73], ["H", 0.8, 0.2949, 1.899], ["H", 0.5893, 0.3903, 1.905], ["H", 0.5737, 0.9957, 1.939], ["H", 0.0394, 0.646, 3.315], ["H", 0.9304, 0.7247, 3.467], ["La", 0.9892, 0.2566, -0.652], ["La", 0.0108, 0.7434, 0.652], ["C", 0.454, 0.7827, -2.087], ["C", 0.569, 0.8848, -1.831], ["C", 0.3212, 0.3897, -1.805], ["C", 0.5345, 0.9957, -1.782], ["C", 0.7081, 0.8724, -1.671], ["C", 0.4795, 0.241, -1.611], ["C", 0.4644, 0.3578, -1.596], ["C", 0.6402, 0.0919, -1.542], ["C", 0.6134, 0.2132, -1.488], ["C", 0.8078, 0.9733, -1.484], ["C", 0.5835, 0.4429, -1.408], ["C", 0.9628, 0.9689, -1.391], ["C", 0.7124, 0.408, -1.296], ["C", 0.8457, 0.4965, -1.131], ["C", 0.1543, 0.5035, 1.131], ["C", 0.2876, 0.592, 1.296], ["C", 0.0372, 0.0311, 1.391], ["C", 0.4165, 0.5571, 1.408], ["C", 0.1922, 0.0267, 1.484], ["C", 0.3866, 0.7868, 1.488], ["C", 0.3598, 0.9081, 1.542], ["C", 0.5356, 0.6422, 1.596], ["C", 0.5205, 0.759, 1.611], ["C", 0.2919, 0.1276, 1.671], ["C", 0.4655, 0.0043, 1.782], ["C", 0.6788, 0.6103, 1.805], ["C", 0.431, 0.1152, 1.831], ["C", 0.546, 0.2173, 2.087], ["O", 0.9705, 0.2727, -3.311], ["O", 0.3418, 0.7965, -2.557], ["O", 0.3113, 0.4941, -2.001], ["O", 0.2188, 0.305, -1.8], ["O", 0.4874, 0.6825, -1.745], ["O", 0.0465, 0.065, -1.418], ["O", 0.9586, 0.4597, -1.4], ["O", 0.9961, 0.8698, -1.288], ["O", 0.135, 0.6657, -1.225], ["O", 0.8364, 0.597, -0.757], ["O", 0.1636, 0.403, 0.757], ["O", 0.865, 0.3343, 1.225], ["O", 0.0039, 0.1302, 1.288], ["O", 0.0414, 0.5403, 1.4], ["O", 0.9535, 0.9351, 1.418], ["O", 0.5126, 0.3175, 1.745], ["O", 0.7812, 0.695, 1.8], ["O", 0.6887, 0.5059, 2.001], ["O", 0.6582, 0.2035, 2.557], ["O", 0.0295, 0.7273, 3.311]], "relaxed_in": "r²SCAN+rVV10"}, "bulk_crystal": {"cell": {"a": 6.971, "b": 9.957, "c": 11, "alpha": 71.28, "beta": 76.82, "gamma": 78.05}, "sites": [["N", "2i", 0.0573, 0.3073, 0.2428], ["N", "2i", 0.2684, 0.2601, 0.0254], ["H", "2i", 0.1341, 0.6515, 0.1008], ["H", "2i", 0.1894, 0.8982, 0.9295], ["H", "2i", 0.1791, 0.5466, 0.5198], ["H", "2i", 0.2691, 0.8334, 0.8122], ["H", "2i", 0.2695, 0.0321, 0.4818], ["H", "2i", 0.2945, 0.6132, 0.9305], ["H", "2i", 0.3359, 0.3678, 0.4753], ["H", "2i", 0.3982, 0.1493, 0.3794], ["H", "2i", 0.4729, 0.6984, 0.28], ["La", "2i", 0.152, 0.0276, 0.2324], ["C", "2i", 0.0289, 0.427, 0.7072], ["C", "2i", 0.0495, 0.6776, 0.6444], ["C", "2i", 0.0847, 0.5575, 0.1749], ["C", "2i", 0.0854, 0.2809, 0.6821], ["C", "2i", 0.0931, 0.5485, 0.6142], ["C", "2i", 0.127, 0.422, 0.1539], ["C", "2i", 0.1274, 0.8101, 0.5506], ["C", "2i", 0.2448, 0.3948, 0.032], ["C", "2i", 0.3206, 0.5035, 0.9269], ["C", "2i", 0.3646, 0.2305, 0.9153], ["C", "2i", 0.3664, 0.0806, 0.9113], ["C", "2i", 0.4254, 0.471, 0.8139], ["C", "2i", 0.4503, 0.3312, 0.8072], ["C", "2i", 0.499, 0.4094, 0.2979], ["O", "2i", -0.0017, 0.8196, 0.2348], ["O", "2i", 0.1201, 0.9115, 0.5987], ["O", "2i", 0.1529, 0.845, 0.8781], ["O", "2i", 0.1927, 0.8108, 0.4352], ["O", "2i", 0.2117, 0.2689, 0.5833], ["O", "2i", 0.25, 0.0057, 1.0013], ["O", "2i", 0.3232, 0.0728, 0.39], ["O", "2i", 0.4042, 0.4472, 0.401], ["O", "2i", 0.4715, 0.7129, 0.7116], ["O", "2i", 0.4797, 0.0392, 0.8208]], "relaxed_in": "r²SCAN+rVV10", "starting_structure": "a measured one from the Crystallography Open Database"}}, "ground_state": {"method": "r²SCAN+rVV10", "program": "dft", "energy_above_hull_meV_per_atom": 161, "magnetic_order": "none"}, "notes_on_the_results": {"notes": ["The layer changes its shape when it's freed, with atoms moving by up to 0.7 Å.", "The layer's gap comes out indirect, with its valence top at k = (0, 0.5) and its conduction bottom at k = (0.5, 0), but by under 0.1 eV, too little for the method to settle.", "In HSE06, by the DFT code, at the same positions and without spin–orbit coupling, the layer's gap is 3.81 eV, direct or nearly so. The crystal's gap in HSE06 is 3.40 eV."]}, "run_times": {"this_property": ["r²SCAN+rVV10 single point, 12 runs (72 atoms): from 16 s to 24 s (both of those: 30 k-points) on 16 vCPUs (AMD EPYC), summing to 3.9 min.", "r²SCAN+rVV10 relaxation in a fixed cell, 9 runs (72 atoms): from 46 s (6 k-points, cell with vacuum, 10 steps) to 2.0 min (6 k-points, cell with vacuum, 21 steps) on 16 vCPUs (AMD EPYC), summing to 10 min.", "r²SCAN+rVV10 single point with band energies, 2 runs (72 atoms, 6 k-points, cell with vacuum): 84 s (bands at 45 k-points) and 94 s (bands at 47 k-points) on 16 vCPUs (AMD EPYC).", "HSE06 single point with band energies, 2 runs (72 atoms): 38 s (18 k-points, bands at 3 k-points) and 70 s (4 k-points, bands at 2 k-points, cell with vacuum) on 32 vCPUs (AMD EPYC).", "Together these used 5.6 vCPU-hours."]}}